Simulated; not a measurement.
{"formula": "LaRh3B", "space_group": "Pm-3m", "property": "electric field gradients and quadrupole couplings", "method": {"name": "r²SCAN", "program": "dft", "known_error": "In our tests on 74 crystals, none a known magnet or with a U, 83 quadrupole couplings lay typically 10% from the measured ones, but small ones can be far off, and in four salts with nearly degenerate d orbitals Fe's Mössbauer splittings were mostly 1.6 to 3 times too large."}, "notes": ["The gradients are for atoms at rest. Vzz is the tensor's principal value of largest size.", "The gradients are those of the magnetic state, whose order, uneven filling of the orbitals or slight distortion can give a site a gradient or an asymmetry that the structure's symmetry forbids. Where it makes a site's atoms differ, the largest is given."], "caution": "The crystal's structure or ground state is in some doubt; see the notes after the results.", "structure": {"cell": {"a": 4.258}, "sites": [["La", "1a", 0, 0, 0], ["Rh", "3c", 0, 0.5, 0.5], ["B", "1b", 0.5, 0.5, 0.5]], "relaxed_in": "r²SCAN", "starting_structure": "a measured one from the Crystallography Open Database"}, "values": {"sites": {"La": {"Vzz_1e21_V_per_m2": 0.0}, "Rh": {"Vzz_1e21_V_per_m2": -5.33, "asymmetry": 0.0, "Vzz_axis": "along ⟨100⟩ (towards a neighbouring B)"}, "B": {"Vzz_1e21_V_per_m2": 0.0}}}, "ground_state": {"method": "r²SCAN", "program": "dft", "energy_above_hull_meV_per_atom": 0, "magnetic_order": "ferromagnetic", "kind_of_order_is_decided_in_this_method": false}, "notes_on_the_results": {"notes": ["By Löwdin's projections, Rh's d orbitals hold 8.30 electrons, and dxy + dx²−y² − (dxz + dyz)/2 − dz² is +0.36, with z along the axis of Vzz. These counts move charge from anions to cations, so they compare only between sites with like neighbours, and to about 0.03 electron. A positive imbalance makes Vzz more positive, but uneven p orbitals, which aren't counted, often outweigh it.", "The remaining notes are on the crystal's structure and ground state.", "The magnetic order is undecided, since the lowest states are too close to rank with confidence. DFT often gives a metal weak moments that the real one lacks, so this one's may not be real."]}, "run_times": {"this_property": ["r²SCAN single point with electric field gradients, 2 runs (5 atoms, spin-polarised): 21 s (2,916 k-points) and 32 s (5,324 k-points) on 4 vCPUs (AMD EPYC).", "r²SCAN single point (5 atoms, 1,024 k-points, spin-polarised): 24 s on 4 vCPUs (Intel Xeon).", "Together these used 5.1 vCPU-minutes."]}}